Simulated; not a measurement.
{"material": "Cu(001) on HfO₂(001) (baddeleyite structure)", "family": "metal films on oxides and halides", "design": {"metal": "Cu(001)", "substrate": "HfO2(001)"}, "interface": "Cu(001) on HfO₂(001) (baddeleyite structure)", "metal_structure": "fcc", "model": "A clean film on a clean face, at 0 K. It is strained to a common cell with at least six of its atoms to a layer, and never to a smaller one or a multiple of that, even where the two lattices match, so it usually meets the face at many different sites. The work of adhesion is the work to part them, or twice the metal's surface energy if that is less. The contact angle follows from it by the Young–Dupré equation.", "method": "r²SCAN+rVV10 with PAW at 450 eV, in the DFT code. The learned potential PET-MAD searched for the face's reconstruction and the film's placing, and DFT relaxed the lowest that it found, with the ceramic's lower half held and the film's outer layers rigid. There is no dipole correction. Each material's crystal and surface energy, and an insulator's band edges, were calculated once beforehand, and aren't among this design's timed runs.", "check_against_measurements": {"summary": "The work of adhesion was compared with published wetting, mostly read at second hand (Harding 1970, Ogino 1973, Li 1992, Gladkikh 2015, and others). Nearly all is of liquid drops, whose works were divided by 0.78, the median ratio of the liquids' measured tensions to the calculated surface energies. On 46 pairs, changes were 0.73 J/m² off, against 0.84 for predicting none, but changes of substrate alone were no better than predicting none, and Fe, Co and Ni on silica came out about 1 J/m² too low. So the least change is supported only for a change of metal. A single contact angle, fitted to all pairs, does better, at 0.60. Pairs that reacted in the laboratory were left out, though some are allowed here, such as Ti on MgO. The angle was not scored, and the height and the barrier are unchecked. Three pairs that were found later, on Y₂O₃ and BaTiO₃, were missed by 0.4 to 0.6 J/m², and leave those figures nearly as they are. Only 16 of the listed crystals were compared, so the rest are unchecked, as are films of Sb, Bi and compounds.", "properties": {"work of adhesion": {"bar": "missed, with an error in a change of 0.73 J/m² where at most 0.45 was allowed, and 73% of signs right where 80% were needed", "least_change_taken_as_resolved": "0.8 J/m²"}}, "failed": {"a work of adhesion's change between two substrates": "an error in a change of 0.68 J/m², against a bar of 0.45 and 0.60 for predicting no change"}}, "known_limit": "The work to part is the strained film's, while the metal's surface energy is the unstrained one. The contact angle, the cap on the work of adhesion and any interface energy therefore mix the two, and may be biased where the strain changes the film's area by over 5%, as it does in this cell. The size of that bias wasn't calculated.", "work_of_adhesion_J_per_m2": 1.23, "work_to_part_J_per_m2": 1.23, "work_to_part_before_sides_relax_J_per_m2": 1.48, "work_to_part_by_PET_MAD_J_per_m2": 0.95, "given_back_as_sides_relax_J_per_m2": {"film": 0.09, "ceramic": 0.16}, "contact_angle_degrees": 113, "metal_surface_energy_J_per_m2": 2.02, "ceramic_surface_energy_mean_of_both_faces_J_per_m2": 2.01, "first_layer_above_highest_ceramic_atom_angstrom": 1.66, "first_layer_to_nearest_ceramic_atom": {"Cu–O": {"least_angstrom": 2.07, "mean_angstrom": 2.4, "film_atoms": 9, "film_atoms_near_the_least": 6, "near_means_within_angstrom": 0.35}, "Cu–Hf": {"least_angstrom": 2.73, "mean_angstrom": 3.08, "film_atoms": 9, "film_atoms_near_the_least": 5, "near_means_within_angstrom": 0.35}}, "in_the_top_angstrom_of_a_cell_of_the_bare_face": "2 O and 1 Hf", "area_angstrom2": 52.8, "film_principal_strains": [-0.0295, -0.0466], "angle_as_laid_between_film_shortest_in_plane_bond_and_face_shortest_repeat_degrees": 45.5, "k_mesh": [4, 4, 1], "electron_barrier_with_HSE06_edges_eV": 1.62, "ceramic_HSE06_gap_on_its_mesh_eV": 5.71, "barrier_range_over_the_middle_atoms_eV": 0.52, "barrier_definition": "The bulk's HSE06 conduction edge, lined up on the electrostatic potential at the slab's middle atoms, less the slab's r²SCAN+rVV10 Fermi level. The range is the span of those atoms' line-ups. That span is between single sites of a thin, relaxed slab, and isn't the mean's error. In 173 test designs the innermost atoms alone moved the mean by at most about 0.25 eV.", "bulk_HSE06_and_r2SCAN_edges_seconds_on_16_CPUs": 60, "crystals": ["HfO₂ is indexed in P21/c, with a = 5.092 Å, b = 5.184 Å, c = 5.259 Å, β = 99.3°, as DFT relaxed it."], "structure_relaxed_by_PET_MAD": {"cell_angstrom": [[5.092, 5.184, 0.0], [-5.092, 5.184, 0.0], [0.0, 0.0, 28.33]], "elements": ["O", "O", "O", "O", "Hf", "Hf", "Hf", "Hf", "O", "O", "O", "O", "O", "O", "O", "O", "Hf", "Hf", "Hf", "Hf", "O", "O", "O", "O", "O", "O", "O", "O", "Hf", "Hf", "Hf", "Hf", "O", "O", "O", "O", "O", "O", "O", "O", "Hf", "Hf", "Hf", "Hf", "O", "O", "O", "O", "Cu", "Cu", "Cu", "Cu", "Cu", "Cu", "Cu", "Cu", "Cu", "Cu", "Cu", "Cu", "Cu", "Cu", "Cu", "Cu", "Cu", "Cu", "Cu", "Cu", "Cu", "Cu", "Cu", "Cu", "Cu", "Cu", "Cu", "Cu", "Cu", "Cu", "Cu", "Cu", "Cu", "Cu", "Cu", "Cu"], "positions_angstrom": [[1.488, 1.514, 5.5], [1.488, 6.698, 5.5], [3.794, 4.166, 5.854], [-1.298, 4.166, 5.854], [-4.824, 5.422, 6.414], [0.268, 5.422, 6.414], [2.623, 2.762, 6.657], [-2.47, 2.762, 6.657], [-0.964, 6.73, 7.155], [-0.964, 1.546, 7.155], [1.038, 3.871, 7.583], [1.038, 9.055, 7.583], [-3.684, 6.386, 8.057], [1.408, 6.386, 8.057], [3.356, 3.508, 8.587], [-1.736, 3.508, 8.587], [-0.063, 7.555, 8.974], [-0.063, 2.372, 8.974], [2.172, 4.947, 9.362], [-2.92, 4.947, 9.362], [-1.264, 6.111, 9.732], [3.828, 6.111, 9.732], [0.587, 3.844, 10.377], [0.587, 9.028, 10.377], [1.068, 1.325, 10.695], [1.059, 6.505, 10.714], [2.937, 4.252, 11.246], [-2.167, 4.254, 11.257], [-0.508, 5.395, 11.604], [4.591, 5.407, 11.597], [1.729, 2.824, 12.002], [1.713, 8.005, 12.005], [-1.658, 6.868, 12.398], [3.413, 6.877, 12.368], [0.222, 3.959, 12.962], [0.209, 9.132, 12.968], [0.666, 1.299, 13.39], [0.685, 6.485, 13.485], [2.584, 3.603, 13.867], [-2.532, 3.598, 13.89], [-0.936, 7.6, 14.264], [-0.927, 2.437, 14.211], [1.453, 4.99, 14.672], [-3.724, 4.983, 14.617], [-2.064, 6.134, 15.057], [3.183, 6.091, 15.039], [0.036, 8.892, 15.551], [0.172, 3.577, 15.513], [4.421, 9.591, 17.22], [5.742, 7.475, 17.109], [2.713, 11.332, 17.076], [2.338, 8.255, 17.315], [3.588, 6.184, 17.053], [0.632, 10.032, 17.291], [5.941, 11.484, 17.296], [7.272, 9.462, 17.416], [4.23, 13.265, 17.285], [4.25, 11.446, 19.086], [5.796, 9.608, 19.249], [7.538, 7.82, 19.103], [2.497, 9.828, 19.116], [4.06, 7.928, 19.079], [5.755, 6.241, 19.184], [0.739, 8.104, 19.177], [2.344, 6.264, 19.185], [4.014, 4.548, 19.14], [4.104, 9.704, 21.05], [5.802, 7.976, 21.05], [2.407, 11.432, 21.05], [2.407, 7.976, 21.05], [4.104, 6.248, 21.05], [0.709, 9.704, 21.05], [5.802, 11.432, 21.05], [7.499, 9.704, 21.05], [4.104, 13.16, 21.05], [4.104, 11.432, 22.83], [5.802, 9.704, 22.83], [7.499, 7.976, 22.83], [2.407, 9.704, 22.83], [4.104, 7.976, 22.83], [5.802, 6.248, 22.83], [0.709, 7.976, 22.83], [2.407, 6.248, 22.83], [4.104, 4.52, 22.83]]}, "structure_relaxed_by_DFT": {"cell_angstrom": [[5.092, 5.184, 0.0], [-5.092, 5.184, 0.0], [0.0, 0.0, 28.33]], "elements": ["O", "O", "O", "O", "Hf", "Hf", "Hf", "Hf", "O", "O", "O", "O", "O", "O", "O", "O", "Hf", "Hf", "Hf", "Hf", "O", "O", "O", "O", "O", "O", "O", "O", "Hf", "Hf", "Hf", "Hf", "O", "O", "O", "O", "O", "O", "O", "O", "Hf", "Hf", "Hf", "Hf", "O", "O", "O", "O", "Cu", "Cu", "Cu", "Cu", "Cu", "Cu", "Cu", "Cu", "Cu", "Cu", "Cu", "Cu", "Cu", "Cu", "Cu", "Cu", "Cu", "Cu", "Cu", "Cu", "Cu", "Cu", "Cu", "Cu", "Cu", "Cu", "Cu", "Cu", "Cu", "Cu", "Cu", "Cu", "Cu", "Cu", "Cu", "Cu"], "positions_angstrom": [[1.488, 1.514, 5.5], [1.488, 6.698, 5.5], [3.794, 4.166, 5.854], [-1.298, 4.166, 5.854], [-4.824, 5.422, 6.414], [0.268, 5.422, 6.414], [2.623, 2.762, 6.657], [-2.47, 2.762, 6.657], [-0.964, 6.73, 7.155], [-0.964, 1.546, 7.155], [1.038, 3.871, 7.583], [1.038, 9.055, 7.583], [-3.684, 6.386, 8.057], [1.408, 6.386, 8.057], [3.356, 3.508, 8.587], [-1.736, 3.508, 8.587], [-0.063, 7.555, 8.974], [-0.063, 2.372, 8.974], [2.172, 4.947, 9.362], [-2.92, 4.947, 9.362], [-1.264, 6.111, 9.732], [3.828, 6.111, 9.732], [0.587, 3.844, 10.377], [0.587, 9.028, 10.377], [1.065, 1.33, 10.668], [1.058, 6.51, 10.682], [2.926, 4.274, 11.241], [-2.176, 4.276, 11.25], [-0.505, 5.41, 11.62], [4.593, 5.419, 11.612], [1.73, 2.829, 12.017], [1.714, 8.006, 12.016], [-1.651, 6.894, 12.352], [3.428, 6.906, 12.322], [0.213, 3.973, 12.944], [0.203, 9.146, 12.944], [0.667, 1.311, 13.354], [0.684, 6.499, 13.43], [2.562, 3.577, 13.864], [-2.545, 3.569, 13.88], [-0.943, 7.6, 14.271], [-0.926, 2.436, 14.216], [1.446, 5.006, 14.662], [-3.726, 4.984, 14.598], [-2.065, 6.104, 14.979], [3.198, 6.054, 14.957], [0.025, 8.895, 15.51], [0.146, 3.604, 15.486], [4.321, 9.614, 17.148], [5.744, 7.536, 17.066], [2.672, 11.382, 17.016], [2.301, 8.218, 17.256], [3.63, 6.202, 16.984], [0.645, 10.041, 17.231], [5.934, 11.443, 17.232], [7.328, 9.479, 17.331], [4.24, 13.235, 17.222], [4.223, 11.433, 19.011], [5.793, 9.611, 19.136], [7.539, 7.856, 19.033], [2.473, 9.807, 19.033], [4.058, 7.939, 18.998], [5.764, 6.262, 19.109], [0.73, 8.075, 19.104], [2.362, 6.254, 19.1], [4.047, 4.55, 19.057], [4.106, 9.705, 20.951], [5.803, 7.977, 20.951], [2.409, 11.433, 20.951], [2.409, 7.977, 20.951], [4.106, 6.249, 20.951], [0.711, 9.705, 20.951], [5.803, 11.433, 20.951], [7.501, 9.705, 20.951], [4.106, 13.161, 20.951], [4.106, 11.433, 22.731], [5.803, 9.705, 22.731], [7.501, 7.977, 22.731], [2.409, 9.705, 22.731], [4.106, 7.977, 22.731], [5.803, 6.249, 22.731], [0.711, 7.977, 22.731], [2.409, 6.249, 22.731], [4.106, 4.521, 22.731]]}, "run_times": ["search of a film's placings with PET-MAD (84 atoms): 71 s on 16 vCPUs (Intel Xeon).", "r²SCAN+rVV10 relaxation of a slab, 5 runs (36 to 84 atoms): 40 to 323 s each on 16 vCPUs (AMD EPYC).", "r²SCAN+rVV10 levels of a slab (84 atoms): 132 s on 16 vCPUs (AMD EPYC)."]}